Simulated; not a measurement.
{"series": "Core levels after adsorption of GaMe3 on hydroxylated amorphous oxides", "what_changes": "the oxide", "about": "These values are gathered from the members' own records, and the series may have further members that aren't given here. A pair of members is compared in the methods that have both. The methods disagree on it if two put it in opposite orders, each by more than any stated margin, and it's otherwise too close to tell if one is within that margin. Signs are counted likewise. A percentage is null where the mean size is within the margin. Agreement between methods doesn't show that they're right.", "quantities": [{"quantity": "Ga 2p3/2 binding energy from the clean face's vacuum level, in eV", "methods_and_checks": ["Plane-wave PAW DFT in VASP 6.6.1, as the difference of total energies with and without a core hole, corrected on a surface for the hole's periodic images. Each functional takes the same structure, which r²SCAN+rVV10 in our DFT code relaxed, mostly from a learned potential's proposal. Each element's binding energies are tied to one measured line, so the functionals' agreement on their size shows little, and it's their changes between members that test them. The runs have a frozen core, and on our test molecules r²SCAN's 2p shifts of Al, Si, P and S were on average 6 to 7% larger than all-electron PySCF's, by up to 0.6 eV, and some metals' were off by as large a share or more. A small shift whose initial- and final-state parts nearly cancel can be off by a larger one. A member with unlike atoms of an element gives the sort that its note names. Unless the quantity names an element, that atom can be of another element from one member to the next, as the one that binds comes first. Outside metals each face has its own zero, its vacuum level, so a change of binding energy between faces includes that of their potentials, and spectra wouldn't show it as it stands. Members can differ in their site and coverage, and their own records have the known errors."], "members": [{"member": "amorphous Al₂O₃ with 7.2 OH per nm²", "note": "2p3/2 of Ga in GaMe3, bonded to 3 C, and to O of the surface; its sort is unchecked against measurements", "r²SCAN": 1120.95, "HSE06": 1120.95, "PBEsol": 1120.83}, {"member": "amorphous SiO₂ with 4.1 OH per nm²", "note": "2p3/2 of Ga in GaMe3 (which has no bond to the surface), bonded to 3 C; its sort is unchecked against measurements", "r²SCAN": 1122.25, "HSE06": 1122.24, "PBEsol": 1122.11}, {"member": "amorphous InGaZnO₄ with 6.9 OH per nm²", "note": "2p3/2 of Ga in GaMe3, bonded to 3 C, and to O of the surface; its sort is unchecked against measurements", "r²SCAN": 1121.06, "HSE06": 1121.1, "PBEsol": 1120.92}, {"member": "amorphous HfO₂ with 6.7 OH per nm²", "note": "2p3/2 of Ga in GaMe3, bonded to 3 C, and to O of the surface; its sort is unchecked against measurements", "r²SCAN": 1120.47, "HSE06": 1120.49, "PBEsol": 1120.36}], "agreement": {"margin": 0.1, "all methods": {"on_each_member's_sign": {"agree": 4, "disagree": 0}, "on_each_pair's_order": {"agree": 5, "disagree": 0, "too_close_to_tell": 1}}, "HSE06 against r²SCAN": {"on_each_member's_sign": {"agree": 4, "disagree": 0}, "on_each_pair's_order": {"agree": 6, "disagree": 0}, "mean_difference": 0.0125, "mean_absolute_difference_as_percent_of_the_mean_size": 0.0, "mean_absolute_difference_in_changes_between_members_as_percent_of_their_mean_size": 3.1}, "PBEsol against r²SCAN": {"on_each_member's_sign": {"agree": 4, "disagree": 0}, "on_each_pair's_order": {"agree": 5, "disagree": 0, "too_close_to_tell": 1}, "mean_difference": -0.128, "mean_absolute_difference_as_percent_of_the_mean_size": 0.0, "mean_absolute_difference_in_changes_between_members_as_percent_of_their_mean_size": 2.0}}}, {"quantity": "shift from free GaMe3's Ga bonded to 3 C, in eV", "methods_and_checks": ["Plane-wave PAW DFT in VASP 6.6.1, as the difference of total energies with and without a core hole, corrected on a surface for the hole's periodic images. Each functional takes the same structure, which r²SCAN+rVV10 in our DFT code relaxed, mostly from a learned potential's proposal. Each element's binding energies are tied to one measured line, so the functionals' agreement on their size shows little, and it's their changes between members that test them. The runs have a frozen core, and on our test molecules r²SCAN's 2p shifts of Al, Si, P and S were on average 6 to 7% larger than all-electron PySCF's, by up to 0.6 eV, and some metals' were off by as large a share or more. A small shift whose initial- and final-state parts nearly cancel can be off by a larger one. A member with unlike atoms of an element gives the sort that its note names. Unless the quantity names an element, that atom can be of another element from one member to the next, as the one that binds comes first. Outside metals each face has its own zero, its vacuum level, so a change of binding energy between faces includes that of their potentials, and spectra wouldn't show it as it stands. Members can differ in their site and coverage, and their own records have the known errors."], "members": [{"member": "amorphous Al₂O₃ with 7.2 OH per nm²", "note": "2p3/2 of Ga in GaMe3, bonded to 3 C, and to O of the surface; counted from free GaMe3's Ga bonded to 3 C; its sort is unchecked against measurements", "r²SCAN": -2.2, "HSE06": -2.21, "PBEsol": -2.25}, {"member": "amorphous SiO₂ with 4.1 OH per nm²", "note": "2p3/2 of Ga in GaMe3 (which has no bond to the surface), bonded to 3 C; counted from free GaMe3's Ga bonded to 3 C; its sort is unchecked against measurements", "r²SCAN": -0.91, "HSE06": -0.92, "PBEsol": -0.96}, {"member": "amorphous InGaZnO₄ with 6.9 OH per nm²", "note": "2p3/2 of Ga in GaMe3, bonded to 3 C, and to O of the surface; counted from free GaMe3's Ga bonded to 3 C; its sort is unchecked against measurements", "r²SCAN": -2.09, "HSE06": -2.06, "PBEsol": -2.15}, {"member": "amorphous HfO₂ with 6.7 OH per nm²", "note": "2p3/2 of Ga in GaMe3, bonded to 3 C, and to O of the surface; counted from free GaMe3's Ga bonded to 3 C; its sort is unchecked against measurements", "r²SCAN": -2.69, "HSE06": -2.67, "PBEsol": -2.72}], "agreement": {"margin": 0.1, "all methods": {"on_each_member's_sign": {"agree": 4, "disagree": 0}, "on_each_pair's_order": {"agree": 5, "disagree": 0, "too_close_to_tell": 1}}, "HSE06 against r²SCAN": {"on_each_member's_sign": {"agree": 4, "disagree": 0}, "on_each_pair's_order": {"agree": 6, "disagree": 0}, "mean_difference": 0.0075, "mean_absolute_difference_as_percent_of_the_mean_size": 0.9, "mean_absolute_difference_in_changes_between_members_as_percent_of_their_mean_size": 2.8}, "PBEsol against r²SCAN": {"on_each_member's_sign": {"agree": 4, "disagree": 0}, "on_each_pair's_order": {"agree": 5, "disagree": 0, "too_close_to_tell": 1}, "mean_difference": -0.0475, "mean_absolute_difference_as_percent_of_the_mean_size": 2.4, "mean_absolute_difference_in_changes_between_members_as_percent_of_their_mean_size": 1.7}}}, {"quantity": "C 1s binding energy from the clean face's vacuum level, in eV", "methods_and_checks": ["Plane-wave PAW DFT in VASP 6.6.1, as the difference of total energies with and without a core hole, corrected on a surface for the hole's periodic images. Each functional takes the same structure, which r²SCAN+rVV10 in our DFT code relaxed, mostly from a learned potential's proposal. Each element's binding energies are tied to one measured line, so the functionals' agreement on their size shows little, and it's their changes between members that test them. The runs have a frozen core, and on our test molecules r²SCAN's 2p shifts of Al, Si, P and S were on average 6 to 7% larger than all-electron PySCF's, by up to 0.6 eV, and some metals' were off by as large a share or more. A small shift whose initial- and final-state parts nearly cancel can be off by a larger one. A member with unlike atoms of an element gives the sort that its note names. Unless the quantity names an element, that atom can be of another element from one member to the next, as the one that binds comes first. Outside metals each face has its own zero, its vacuum level, so a change of binding energy between faces includes that of their potentials, and spectra wouldn't show it as it stands. Members can differ in their site and coverage, and their own records have the known errors."], "members": [{"member": "amorphous Al₂O₃ with 7.2 OH per nm²", "note": "1s of C in GaMe3, bonded to 3 H and Ga; its sort is unchecked against measurements", "r²SCAN": 288.17, "HSE06": 288.18, "PBEsol": 288.23}, {"member": "amorphous SiO₂ with 4.1 OH per nm²", "note": "1s of C in GaMe3 (which has no bond to the surface), bonded to 3 H and Ga; the mean of 1 at 288.77 and 2 at 289.11 in r²SCAN; its sort is unchecked against measurements", "r²SCAN": 289.0, "HSE06": 289.02, "PBEsol": 289.05}, {"member": "amorphous InGaZnO₄ with 6.9 OH per nm²", "note": "1s of C in GaMe3, bonded to 3 H and Ga; its sort is unchecked against measurements", "r²SCAN": 288.22, "HSE06": 288.29, "PBEsol": 288.26}, {"member": "amorphous HfO₂ with 6.7 OH per nm²", "note": "1s of C in GaMe3, bonded to 3 H and Ga; its sort is unchecked against measurements", "r²SCAN": 287.47, "HSE06": 287.5, "PBEsol": 287.52}], "agreement": {"margin": 0.1, "all methods": {"on_each_member's_sign": {"agree": 4, "disagree": 0}, "on_each_pair's_order": {"agree": 5, "disagree": 0, "too_close_to_tell": 1}}, "HSE06 against r²SCAN": {"on_each_member's_sign": {"agree": 4, "disagree": 0}, "on_each_pair's_order": {"agree": 5, "disagree": 0, "too_close_to_tell": 1}, "mean_difference": 0.0325, "mean_absolute_difference_as_percent_of_the_mean_size": 0.0, "mean_absolute_difference_in_changes_between_members_as_percent_of_their_mean_size": 4.1}, "PBEsol against r²SCAN": {"on_each_member's_sign": {"agree": 4, "disagree": 0}, "on_each_pair's_order": {"agree": 5, "disagree": 0, "too_close_to_tell": 1}, "mean_difference": 0.05, "mean_absolute_difference_as_percent_of_the_mean_size": 0.0, "mean_absolute_difference_in_changes_between_members_as_percent_of_their_mean_size": 1.3}}}, {"quantity": "shift from free GaMe3's C bonded to 3 H and Ga, in eV", "methods_and_checks": ["Plane-wave PAW DFT in VASP 6.6.1, as the difference of total energies with and without a core hole, corrected on a surface for the hole's periodic images. Each functional takes the same structure, which r²SCAN+rVV10 in our DFT code relaxed, mostly from a learned potential's proposal. Each element's binding energies are tied to one measured line, so the functionals' agreement on their size shows little, and it's their changes between members that test them. The runs have a frozen core, and on our test molecules r²SCAN's 2p shifts of Al, Si, P and S were on average 6 to 7% larger than all-electron PySCF's, by up to 0.6 eV, and some metals' were off by as large a share or more. A small shift whose initial- and final-state parts nearly cancel can be off by a larger one. A member with unlike atoms of an element gives the sort that its note names. Unless the quantity names an element, that atom can be of another element from one member to the next, as the one that binds comes first. Outside metals each face has its own zero, its vacuum level, so a change of binding energy between faces includes that of their potentials, and spectra wouldn't show it as it stands. Members can differ in their site and coverage, and their own records have the known errors."], "members": [{"member": "amorphous Al₂O₃ with 7.2 OH per nm²", "note": "1s of C in GaMe3, bonded to 3 H and Ga; counted from free GaMe3's C bonded to 3 H and Ga; its sort is unchecked against measurements", "r²SCAN": -1.4, "HSE06": -1.41, "PBEsol": -1.44}, {"member": "amorphous SiO₂ with 4.1 OH per nm²", "note": "1s of C in GaMe3 (which has no bond to the surface), bonded to 3 H and Ga; the mean of 1 at -0.81 and 2 at -0.46 in r²SCAN; counted from free GaMe3's C bonded to 3 H and Ga; its sort is unchecked against measurements", "r²SCAN": -0.58, "HSE06": -0.58, "PBEsol": -0.62}, {"member": "amorphous InGaZnO₄ with 6.9 OH per nm²", "note": "1s of C in GaMe3, bonded to 3 H and Ga; counted from free GaMe3's C bonded to 3 H and Ga; its sort is unchecked against measurements", "r²SCAN": -1.36, "HSE06": -1.31, "PBEsol": -1.42}, {"member": "amorphous HfO₂ with 6.7 OH per nm²", "note": "1s of C in GaMe3, bonded to 3 H and Ga; counted from free GaMe3's C bonded to 3 H and Ga; its sort is unchecked against measurements", "r²SCAN": -2.11, "HSE06": -2.1, "PBEsol": -2.15}], "agreement": {"margin": 0.1, "all methods": {"on_each_member's_sign": {"agree": 4, "disagree": 0}, "on_each_pair's_order": {"agree": 5, "disagree": 0, "too_close_to_tell": 1}}, "HSE06 against r²SCAN": {"on_each_member's_sign": {"agree": 4, "disagree": 0}, "on_each_pair's_order": {"agree": 5, "disagree": 0, "too_close_to_tell": 1}, "mean_difference": 0.0125, "mean_absolute_difference_as_percent_of_the_mean_size": 1.3, "mean_absolute_difference_in_changes_between_members_as_percent_of_their_mean_size": 4.1}, "PBEsol against r²SCAN": {"on_each_member's_sign": {"agree": 4, "disagree": 0}, "on_each_pair's_order": {"agree": 5, "disagree": 0, "too_close_to_tell": 1}, "mean_difference": -0.045, "mean_absolute_difference_as_percent_of_the_mean_size": 3.3, "mean_absolute_difference_in_changes_between_members_as_percent_of_their_mean_size": 1.3}}}, {"quantity": "shift from the substrate's own line, of a surface atom that the species has changed, in eV", "methods_and_checks": ["Plane-wave PAW DFT in VASP 6.6.1, as the difference of total energies with and without a core hole, corrected on a surface for the hole's periodic images. Each functional takes the same structure, which r²SCAN+rVV10 in our DFT code relaxed, mostly from a learned potential's proposal. Each element's binding energies are tied to one measured line, so the functionals' agreement on their size shows little, and it's their changes between members that test them. The runs have a frozen core, and on our test molecules r²SCAN's 2p shifts of Al, Si, P and S were on average 6 to 7% larger than all-electron PySCF's, by up to 0.6 eV, and some metals' were off by as large a share or more. A small shift whose initial- and final-state parts nearly cancel can be off by a larger one. A member with unlike atoms of an element gives the sort that its note names. Unless the quantity names an element, that atom can be of another element from one member to the next, as the one that binds comes first. Outside metals each face has its own zero, its vacuum level, so a change of binding energy between faces includes that of their potentials, and spectra wouldn't show it as it stands. Members can differ in their site and coverage, and their own records have the known errors."], "members": [{"member": "amorphous Al₂O₃ with 7.2 OH per nm²", "note": "1s of surface O bonded to H and Al, and to Ga of the species; its sort is unchecked against measurements", "r²SCAN": 1.01, "HSE06": 1.0, "PBEsol": 0.95}, {"member": "amorphous InGaZnO₄ with 6.9 OH per nm²", "note": "1s of surface O bonded to H and Ga, and to Ga of the species; its sort is unchecked against measurements", "r²SCAN": 2.25, "HSE06": 2.29, "PBEsol": 2.11}, {"member": "amorphous HfO₂ with 6.7 OH per nm²", "note": "1s of surface O bonded to H and Hf, and to Ga of the species; its sort is unchecked against measurements", "r²SCAN": 1.22, "HSE06": 1.2, "PBEsol": 1.06}], "agreement": {"margin": 0.1, "all methods": {"on_each_member's_sign": {"agree": 3, "disagree": 0}, "on_each_pair's_order": {"agree": 3, "disagree": 0}}, "HSE06 against r²SCAN": {"on_each_member's_sign": {"agree": 3, "disagree": 0}, "on_each_pair's_order": {"agree": 3, "disagree": 0}, "mean_difference": 0.00333, "mean_absolute_difference_as_percent_of_the_mean_size": 1.6, "mean_absolute_difference_in_changes_between_members_as_percent_of_their_mean_size": 4.8}, "PBEsol against r²SCAN": {"on_each_member's_sign": {"agree": 3, "disagree": 0}, "on_each_pair's_order": {"agree": 3, "disagree": 0}, "mean_difference": -0.12, "mean_absolute_difference_as_percent_of_the_mean_size": 8.0, "mean_absolute_difference_in_changes_between_members_as_percent_of_their_mean_size": 8.1}}}]}